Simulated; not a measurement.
{"formula": "BaIr2Al3", "space_group": "Cmcm", "property": "Mössbauer parameters", "of": {"nucleus": "193Ir"}, "method": {"name": "r²SCAN", "program": "dft", "known_error": "These runs use's own PAW data, which differ from the ground state's."}, "notes": ["Spin–orbit coupling is left out, which can move the gradients at and beside Ir. In our tests it moved some heavy elements' by next to nothing, and Bi's in Bi₂Se₃ by over half.", "The line was fitted to shifts from −2.26 to +0.26 mm/s, so one outside that range may be further off."], "structure": {"cell": {"a": 10.842, "b": 7.743, "c": 5.636}, "sites": [["Ba", "4c", 0, 0.1421, 0.25], ["Ir", "8e", 0.3109, 0, 0], ["Al", "4c", 0, 0.5709, 0.25], ["Al", "8g", 0.2072, 0.7753, 0.25]], "relaxed_in": "r²SCAN", "starting_structure": "a calculated one from the Alexandria database"}, "values": {"sites": {"Ir": {"isomer_shift_mm_per_s": 0.37, "quadrupole_splitting_mm_per_s": -4.98, "Vzz_1e21_V_per_m2": -32.3, "asymmetry": 0.02, "Vzz_axis": "at 51° to its shortest bond (to Al)"}}}, "ground_state": {"method": "r²SCAN", "program": "dft", "energy_above_hull_meV_per_atom": 2, "magnetic_order": "none"}, "notes_on_the_results": {"notes": ["The parameters are for atoms at rest. Velocities are for the γ ray of 73 keV. The splitting has the sign of eQVzz, for the ground level's tabulated quadrupole moment Q of +751 mb (Stone, IAEA, INDC(NDS)-0833, 2021).", "By Löwdin's projections in the DFT code, Ir's d orbitals hold 8.20 electrons, and dxy + dx²−y² − (dxz + dyz)/2 − dz² is +0.12, with z along the axis of Vzz. These counts move charge from anions to cations, so they compare only between sites with like neighbours, and to about 0.03 electron. A positive imbalance makes Vzz more positive, but uneven p orbitals, which aren't counted, often outweigh it.", "The isomer shift is against Ir metal, from the density at the nucleus by a straight line that is fitted to the measured shifts of 7 sites. So few sites make the known error itself unsure, and five of them are complex ions, which we calculated in salts of our own choice."]}, "run_times": {"this_property": ["r²SCAN single point with electric field gradients (12 atoms, 768 k-points): 43 s on 4 vCPUs (Intel Xeon).", "r²SCAN single point with electric field gradients on a coarser k-mesh as a check (12 atoms, 420 k-points): 50 s on 4 vCPUs (Intel Xeon).", "r²SCAN single point (12 atoms, 420 k-points): 11 s on 16 vCPUs (AMD EPYC).", "Together these used 9.1 vCPU-minutes."]}}